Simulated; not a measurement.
{"formula": "PdAu5Zn8", "space_group": "I-4", "property": "Mössbauer parameters", "of": {"nucleus": "197Au"}, "method": {"name": "r²SCAN", "program": "dft", "known_error": "Those of linear gold(I) were 11 to 38% too small, and those of square-planar gold(III) up to 1.9 mm/s off, most of all where the measured one is near zero."}, "notes": ["Spin–orbit coupling is left out, which can move the gradients at and beside Au. In our tests it moved some heavy elements' by next to nothing, and Bi's in Bi₂Se₃ by over half.", "The line was fitted to shifts from −1.47 to +2.45 mm/s, so one outside that range may be further off."], "caution": "Some of these results are doubtful; see the notes after them.", "structure": {"cell": {"a": 7.703, "c": 7.621}, "sites": [["Pd", "2a", 0, 0, 0], ["Au", "2c", 0, 0.5, 0.25], ["Au", "8g", 0.1202, 0.269, 0.6355], ["Zn", "8g", 0.0719, 0.1623, 0.3023], ["Zn", "8g", 0.0928, 0.3215, 0.9742]], "relaxed_in": "r²SCAN", "starting_structure": "a calculated one from the Alexandria database"}, "values": {"sites": {"Au1": {"isomer_shift_mm_per_s": null, "quadrupole_splitting_mm_per_s": -0.25, "Vzz_1e21_V_per_m2": -2.35, "asymmetry": 0, "Vzz_axis": "along c"}, "Au2": {"isomer_shift_mm_per_s": null, "quadrupole_splitting_mm_per_s": 0.28, "Vzz_1e21_V_per_m2": 2.46, "asymmetry": 0.67, "Vzz_axis": "at 69° to its shortest bond (to Zn)"}}}, "ground_state": {"method": "r²SCAN", "program": "dft", "energy_above_hull_meV_per_atom": 84, "magnetic_order": "none"}, "notes_on_the_results": {"notes": ["The parameters are for atoms at rest. Velocities are for the γ ray of 77.3 keV. The splitting has the sign of eQVzz, for the ground level's tabulated quadrupole moment Q of +547 mb (Stone, IAEA, INDC(NDS)-0833, 2021). A site's number counts its element's sites in the structure's order.", "At Au1 the isomer shift comes out as +4.94 mm/s.", "At Au1, a coarser mesh of k-points changes the quadrupole splitting by 0.01 mm/s.", "At Au2 the isomer shift comes out as +4.12 mm/s.", "At Au2, a coarser mesh of k-points changes the quadrupole splitting by 0.07 mm/s.", "By Löwdin's projections in the DFT code, Au1's d orbitals hold 9.79 electrons, and dxy + dx²−y² − (dxz + dyz)/2 − dz² is +0.01, with z along the axis of Vzz; Au2's d orbitals hold 9.78 electrons, and dxy + dx²−y² − (dxz + dyz)/2 − dz² is −0.01, with z along the axis of Vzz. These counts move charge from anions to cations, so they compare only between sites with like neighbours, and to about 0.03 electron. A positive imbalance makes Vzz more positive, but uneven p orbitals, which aren't counted, often outweigh it.", "The isomer shift is against a source in Pt, from the density at the nucleus by a straight line that is fitted to the measured shifts of 12 sites. It misses those by nearly a fifth of their range, so the shift isn't given as a value."]}, "run_times": {"this_property": ["r²SCAN single point with electric field gradients (14 atoms, 864 k-points): 2.8 min on 4 vCPUs (Intel Xeon).", "r²SCAN single point with electric field gradients on a coarser k-mesh as a check (14 atoms, 500 k-points): 2.0 min on 4 vCPUs (Intel Xeon).", "r²SCAN single point (14 atoms, 500 k-points): 34 s on 16 vCPUs (Intel Xeon).", "Together these used 28 vCPU-minutes."]}}